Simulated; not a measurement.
{"formula": "CaAu2GeSe2S2", "space_group": "C2", "property": "piezoelectric response", "method": {"name": "r²SCAN+rVV10, from the Berry phases and stresses of strained cells, the Born charges and the vibrations at Γ, at 0 K, with the response to a field in r²SCAN", "program": "dft", "known_error": "In our tests of r²SCAN on three crystals like wurtzite, d₃₃ was 2 to 20% from the measured one, and a soft crystal's coefficients, or those whose electrons' and atoms' parts largely cancel, can be much further off."}, "notes": ["The coefficients are the independent ones of one domain, in Voigt's notation, with x along a and y in the plane of a and b. e is for a held strain, and d for a free crystal. Both change sign in the inverted crystal.", "The values leave out spin–orbit coupling.", "The remaining notes are on the crystal's structure and ground state.", "The gap in r²SCAN+rVV10 is typically 20 to 30% too narrow, by our tests."], "structure": {"cell": {"a": 10.697, "b": 7.042, "c": 6.424, "beta": 125.86}, "sites": [["Ca", "2a", 0, 0, 0], ["Au", "2b", 0, 0.287, 0.5], ["Au", "2b", 0, 0.7168, 0.5], ["Ge", "2a", 0, 0.513, 0], ["Se", "4c", 0.1667, 0.3127, 0.9663], ["S", "4c", 0.1487, 0.7007, 0.3454]], "relaxed_in": "r²SCAN+rVV10", "starting_structure": "a calculated one from the Open Quantum Materials Database"}, "values": {"largest_longitudinal_e_C_per_m2": null, "largest_longitudinal_d_pC_per_N": null, "largest_shear_d_pC_per_N": null, "size_of_hydrostatic_d_pC_per_N": null, "largest_longitudinal_g_mV_m_per_N": null, "largest_thickness_coupling_k2_percent": null, "largest_shear_thickness_coupling_k2_percent": null, "largest_clamped_film_e31f_C_per_m2": null, "largest_harvesting_figure_GPa": null, "e_C_per_m2": null, "d_pC_per_N": null}, "ground_state": {"method": "r²SCAN+rVV10", "program": "dft", "energy_above_hull_meV_per_atom": 89, "magnetic_order": "none"}, "notes_on_the_results": {"notes": ["No reliable coefficients were found. With the atoms free, the lowest eigenvalue of the elastic constants, which counts a shear's constant twice, is −11.7 GPa. That rests on the vibration at 29 cm⁻¹, a small error in which would change it greatly, so the calculation can't tell whether the crystal is mechanically stable. The lowest eigenvalue belongs to a strain in the proportions ε₄ = −1, ε₆ = 1, with x along a and y in the plane of a and b. What the strained cells gave in r²SCAN+rVV10 follows. Those numbers are for a cell that is held in this shape, and don't count as results. Elastic constants, with the atoms free and no field: C₁₁ = 48.8, C₁₂ = 17.7, C₁₃ = 26.0, C₂₂ = 54.5, C₂₃ = 11.3, C₃₃ = 61.7, C₄₄ = −1.3, C₅₅ = 14.0, C₆₆ = −1.6, C₁₅ = −12.4, C₂₅ = 1.7, C₃₅ = −9.4 and C₄₆ = 4.4 GPa. Piezoelectric stress coefficients, with x along a and y in the plane of a and b: e₁₄ = −0.64, e₁₆ = 1.37, e₂₁ = 0.10, e₂₂ = −0.03, e₂₃ = −0.07, e₂₅ = −0.02, e₃₄ = −0.76 and e₃₆ = 0.26 C/m²."]}, "run_times": {"this_property": ["r²SCAN+rVV10 finite-difference Γ-point phonons with their ground state (8 atoms, 5×5×5 k-mesh): 2.4 min on 16 vCPUs (Intel Xeon).", "r²SCAN DFPT permittivity and Born charges with their ground state (8 atoms, 5×5×5 k-mesh, further k-points of its own for the field's response): 44 s on 16 vCPUs (AMD EPYC).", "r²SCAN+rVV10 single point with Berry-phase polarisation, 9 runs (8 atoms, 5×5×5 k-mesh): 22 to 40 s each on 4 vCPUs (Intel Xeon), summing to 4.4 min.", "Together these used 68 vCPU-minutes."]}}